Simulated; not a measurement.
{"formula": "ErCr2Si2", "space_group": "I4/mmm", "property": "orbital make-up of the electronic states", "method": {"name": "r²SCAN, with Löwdin's projections of the states", "program": "our DFT code", "known_error": "In our tests on 61 crystals, our DFT code and VASP agreed within 0.05 eV on a centre and 1 point on a share nine times in ten, but another choice of orbitals often changes a share by 10 to 60% of itself, and typically moves a centre by 0.1 eV, or by 0.3 for an early metal's d and 0.7 for a metal's p."}, "notes": ["Our DFT code projects the states on free atoms' orbitals, made orthogonal by Löwdin's method, and our own script averages over energy, so counts and shares are approximate.", "A shell's centre is the mean energy of the middle 80% of its filled states, over all its element's atoms, and its marks are the means around their 10% and 90% points. Its count includes its share of the bonds, so a formally empty shell has one too.", "Energies are from the Fermi level, and states are counted down to −17 eV. A shell may have gaps between its marks, so its centre is a mean and needn't be a level. Weight in a distant band can pull a mark far out, and the centre too.", "Densities of states are of both spins, and are converged to about 5%, except beside narrow peaks and in dips. Those at the Fermi level are averaged over about 0.1 eV, so beside a steep edge they take in its tail.", "The rest of the states lies in shells that aren't named, such as most elements' outer s, or in no orbital, as between the atoms. Most metals' empty p shells aren't projected on, so their neighbours' counts and shares take in part of that weight.", "The d shell of Er is wide enough to take in part of the neighbours' states, so its weight in the filled states and at the Fermi level can be too high.", "The remaining notes are on the crystal's structure and ground state.", "Er is calculated as trivalent, with its 4f electrons held in the core, so their moment and levels are left out. Its PAW file is pslibrary's, regenerated with an added f projector that was set by agreement with VASP.", "r²SCAN can give a metal moments that are too large, or that the real one lacks, and can choose the wrong order.", "r²SCAN's large moments on Cr made several metals' volumes over 5% too large in our tests."], "values": {"filled_shells": {"Er 5d": {"electrons_per_atom": 2.2, "centre_eV": -2.55, "lower_mark_eV": -7.7, "upper_mark_eV": -0.4}, "Cr 3d": {"electrons_per_atom": 5.0, "centre_eV": -2.01, "lower_mark_eV": -4.0, "upper_mark_eV": -0.7}, "Si 3p": {"electrons_per_atom": 3.1, "centre_eV": -3.13, "lower_mark_eV": -5.9, "upper_mark_eV": -1.0}}, "states_at_the_fermi_level_per_eV_per_atom": 0.42, "mean_states_per_eV_per_atom_in_ranges_from_the_fermi_level": {"−1.5 to 0 eV": 0.79, "−0.3 to 0 eV": 0.52, "0 to 0.3 eV": 0.26, "0 to 1.5 eV": 0.47}, "shares_at_the_fermi_level_percent": {"Cr 3d": 54, "Er 5d": 19, "Si 3p": 18, "the rest": 9}, "states_at_the_fermi_level_per_eV_per_atom_of_its_element": {"Er 5d": 0.4, "Cr 3d": 0.58, "Si 3p": 0.19}}, "structure": {"cell": {"a": 3.945, "c": 10.666}, "sites": [["Er", "2a", 0, 0, 0], ["Cr", "4d", 0, 0.5, 0.25], ["Si", "4e", 0, 0, 0.3892]], "relaxed_in": "r²SCAN", "starting_structure": "a calculated one from the Materials Project"}, "ground_state": {"method": "r²SCAN", "program": "our DFT code", "energy_above_hull_meV_per_atom": 0, "magnetic_order_without_4f_moments": "antiferromagnetic"}, "notes_on_the_results": {"notes": ["Within 1.5 eV of the Fermi level the density of states, per eV and atom and averaged over about 0.1 eV, is highest (1.42) at −1.45 eV. It stays above half of that from −1.68 to −0.78 eV, which reaches beyond those 1.5 eV. Within 1.5 eV of the Fermi level it is lowest (0.17) at +0.45 eV."]}, "run_times": {"this_property": ["Our DFT code, r²SCAN single point with density of states (5 atoms, 10×10×10 k-mesh, 18×18×18 k-mesh for the density of states, spin-polarised): 34 s on 16 vCPUs (AMD EPYC)."]}}